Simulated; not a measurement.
{"formula": "YNiP", "space_group": "P6_3/mmc", "property": "electric field gradients and quadrupole couplings", "method": {"name": "r²SCAN", "program": "our DFT code", "known_error": "In our tests on 74 crystals, 83 quadrupole couplings of various elements lay typically 10% from the measured ones, and within 25% four times in five, though small ones can be far off."}, "notes": ["The gradients are for atoms at rest. Vzz is the tensor's principal value of largest size. A coupling is the size of eQVzz/h, for the isotope's tabulated quadrupole moment Q (Stone, IAEA, INDC(NDS)-0833, 2021). A site's number counts its element's sites in the structure's order.", "The gradient at Ni is less sure than the known error says. In our repeats of gradients over 0.3 × 10²¹ V/m² that passed our other checks, our DFT code's and VASP's sizes differed by over a quarter at 17 of 48 sites of Ni and 12 of 44 of Ir, against 4% of all others."], "caution": "Some of these results are doubtful; see the notes after them.", "structure": {"cell": {"a": 3.871, "c": 15.584}, "sites": [["Y", "2a", 0, 0, 0], ["Y", "2b", 0, 0, 0.25], ["Ni", "4f", "1/3", "2/3", 0.1281], ["P", "4f", "1/3", "2/3", 0.6231]], "relaxed_in": "r²SCAN", "starting_structure": "a calculated one from the Materials Project"}, "values": {"sites": {"Y1": {"Vzz_1e21_V_per_m2": -1.03, "asymmetry": 0.0}, "Y2": {"Vzz_1e21_V_per_m2": 0.23, "asymmetry": 0.0}, "Ni": {"Vzz_1e21_V_per_m2": 4.86, "asymmetry": 0.0, "Vzz_axis": "along c", "isotope": "61Ni", "quadrupole_coupling_size_MHz": 19.0, "highest_NQR_line_MHz": 9.52}, "P": {"Vzz_1e21_V_per_m2": -0.19, "asymmetry": 0.0}}}, "ground_state": {"method": "r²SCAN", "program": "our DFT code", "energy_above_hull_meV_per_atom": 0, "magnetic_order": "none"}, "notes_on_the_results": {"notes": ["By Löwdin's projections, Ni's d orbitals hold 8.91 electrons, and dxy + dx²−y² − (dxz + dyz)/2 − dz² is −0.09, with z along the axis of Vzz. These counts move charge from anions to cations, so they compare only between sites with like neighbours, and to about 0.03 electron. A positive imbalance makes Vzz more positive, but uneven p orbitals, which aren't counted, often outweigh it.", "At Y1, Y2 and P, a coarser mesh of k-points may change the gradient by up to a quarter, or by 0.04 × 10²¹ V/m² where it is small."]}, "run_times": {"this_property": ["Our DFT code, r²SCAN single point with electric field gradients (12 atoms, 1,156 k-points): 7 s on 16 vCPUs (AMD EPYC).", "Our DFT code, r²SCAN single point with electric field gradients (12 atoms, 676 k-points): 12 s on 4 vCPUs (AMD EPYC).", "Our DFT code, r²SCAN single point (12 atoms, 676 k-points): 17 s on 4 vCPUs (AMD EPYC).", "Together these used 3.8 vCPU-minutes."]}}